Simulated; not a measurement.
{"formula": "Hg2Ni2SF6", "space_group": "Fd-3m", "property": "shifts of the vibrations at Γ with pressure", "method": {"name": "harmonic modes at Γ, from force constants by displacements in r²SCAN+U, in cells with 2% less and more volume, with the shape and atoms relaxed, in the same magnetic order", "program": "The DFT code, with our own scripts for the modes and their slopes", "known_error": "We haven't tested a magnet's slopes against measurement, but in 14 insulators without moments, half of 62 measured slopes, all under 10 cm⁻¹ per GPa, were met within 0.4."}, "notes": ["A Grüneisen parameter is −d ln ν/d ln V, and a slope is that times the frequency over the bulk modulus, both at zero pressure and 0 K.", "A line whose frequency is imaginary or zero is given no shift.", "In our tests, two codes' Grüneisen parameters differed by up to 0.15 for lines above 170 cm⁻¹, and mostly by up to 0.4 for those from 90 to 150, and none under 90 was compared. For a line near 90 cm⁻¹ that pressure softens fast, they were −5.9 and −4.4.", "Polar modes are taken at their transverse frequencies.", "The magnetic order lowers the symmetry, and so splits some lines. Their means are given.", "A negative frequency is an imaginary one.", "The values leave out spin–orbit coupling.", "The remaining notes are on the crystal's structure and ground state.", "In our tests on five chlorides and bromides, the gap in r²SCAN with a U was up to 1.5 eV too narrow. We have tested no fluoride, whose gap may be several eV too narrow.", "r²SCAN+U can choose the wrong magnetic order, or give one to a crystal that really has none."], "caution": "Some of these results are doubtful; see the notes after them.", "structure": {"origin_choice": 2, "cell": {"a": 10.731}, "sites": [["Hg", "16c", 0, 0, 0], ["Ni", "16d", 0.5, 0.5, 0.5], ["S", "8a", 0.125, 0.125, 0.125], ["F", "48f", 0.4309, 0.125, 0.125]], "relaxed_in": "r²SCAN+U (U = 2.4 eV on Ni)", "starting_structure": "a calculated one from the Materials Project"}, "values": {"highest_mode_slope_cm-1_per_GPa": null, "highest_mode_gruneisen_parameter": null, "least_gruneisen_parameter_of_modes_from_50_cm-1": null, "modes": [{"frequency_cm-1": -24, "symmetry": "T2u", "allowed_in": "neither Raman nor infrared", "gruneisen_parameter": null, "slope_cm-1_per_GPa": null, "kinetic_energy_and_motion": "Hg 100%"}, {"frequency_cm-1": 56, "symmetry": "T1u", "allowed_in": "infrared", "gruneisen_parameter": null, "slope_cm-1_per_GPa": null, "kinetic_energy_and_motion": "Hg 73%"}, {"frequency_cm-1": 60, "symmetry": "Eu", "allowed_in": "neither Raman nor infrared", "gruneisen_parameter": null, "slope_cm-1_per_GPa": null, "kinetic_energy_and_motion": "Hg 97%"}, {"frequency_cm-1": 73, "symmetry": "T1u", "allowed_in": "infrared", "gruneisen_parameter": null, "slope_cm-1_per_GPa": null, "kinetic_energy_and_motion": "Hg 49%, Ni 25%, F 18%"}, {"frequency_cm-1": 137, "symmetry": "T2u", "allowed_in": "neither Raman nor infrared", "gruneisen_parameter": null, "slope_cm-1_per_GPa": null, "kinetic_energy_and_motion": "F 50%, Ni 50%"}, {"frequency_cm-1": 137, "symmetry": "T1g", "allowed_in": "neither Raman nor infrared", "gruneisen_parameter": null, "slope_cm-1_per_GPa": null, "kinetic_energy_and_motion": "F 100%"}, {"frequency_cm-1": 160, "symmetry": "Eu", "allowed_in": "neither Raman nor infrared", "gruneisen_parameter": null, "slope_cm-1_per_GPa": null, "kinetic_energy_and_motion": "F 68%, Ni 31%"}, {"frequency_cm-1": 180, "symmetry": "T2g", "allowed_in": "Raman", "gruneisen_parameter": null, "slope_cm-1_per_GPa": null, "kinetic_energy_and_motion": "F 100%"}, {"frequency_cm-1": 181, "symmetry": "T1u", "allowed_in": "infrared", "gruneisen_parameter": null, "slope_cm-1_per_GPa": null, "kinetic_energy_and_motion": "F 50%, Ni 50%"}, {"frequency_cm-1": 188, "symmetry": "A2u", "allowed_in": "neither Raman nor infrared", "gruneisen_parameter": null, "slope_cm-1_per_GPa": null, "kinetic_energy_and_motion": "Hg 100%"}, {"frequency_cm-1": 200, "symmetry": "Eg", "allowed_in": "Raman", "gruneisen_parameter": null, "slope_cm-1_per_GPa": null, "kinetic_energy_and_motion": "F 100%"}, {"frequency_cm-1": 206, "symmetry": "T2u", "allowed_in": "neither Raman nor infrared", "gruneisen_parameter": null, "slope_cm-1_per_GPa": null, "kinetic_energy_and_motion": "F 63%, Ni 36%"}, {"frequency_cm-1": 227, "symmetry": "T1u", "allowed_in": "infrared", "gruneisen_parameter": null, "slope_cm-1_per_GPa": null, "kinetic_energy_and_motion": "F 90%"}, {"frequency_cm-1": 246, "symmetry": "A2u", "allowed_in": "neither Raman nor infrared", "gruneisen_parameter": null, "slope_cm-1_per_GPa": null, "kinetic_energy_and_motion": "Ni 74%, F 26%; stretches Ni–F"}, {"frequency_cm-1": 249, "symmetry": "T2g", "allowed_in": "Raman", "gruneisen_parameter": null, "slope_cm-1_per_GPa": null, "kinetic_energy_and_motion": "F 94%"}, {"frequency_cm-1": 295, "symmetry": "T1u", "allowed_in": "infrared", "gruneisen_parameter": null, "slope_cm-1_per_GPa": null, "kinetic_energy_and_motion": "Ni 68%, F 30%; stretches Ni–F"}, {"frequency_cm-1": 297, "symmetry": "A2u", "allowed_in": "neither Raman nor infrared", "gruneisen_parameter": null, "slope_cm-1_per_GPa": null, "kinetic_energy_and_motion": "F 74%, Ni 26%"}, {"frequency_cm-1": 307, "symmetry": "Eu", "allowed_in": "neither Raman nor infrared", "gruneisen_parameter": null, "slope_cm-1_per_GPa": null, "kinetic_energy_and_motion": "Ni 66%, F 32%; stretches Ni–F"}, {"frequency_cm-1": 318, "symmetry": "T1g", "allowed_in": "neither Raman nor infrared", "gruneisen_parameter": null, "slope_cm-1_per_GPa": null, "kinetic_energy_and_motion": "F 100%; stretches Ni–F"}, {"frequency_cm-1": 321, "symmetry": "A1g", "allowed_in": "Raman", "gruneisen_parameter": null, "slope_cm-1_per_GPa": null, "kinetic_energy_and_motion": "F 100%"}, {"frequency_cm-1": 362, "symmetry": "T2g", "allowed_in": "Raman", "gruneisen_parameter": null, "slope_cm-1_per_GPa": null, "kinetic_energy_and_motion": "S 94%"}, {"frequency_cm-1": 378, "symmetry": "T1u", "allowed_in": "infrared", "gruneisen_parameter": null, "slope_cm-1_per_GPa": null, "kinetic_energy_and_motion": "F 79%, Ni 19%; stretches Ni–F"}, {"frequency_cm-1": 401, "symmetry": "T2u", "allowed_in": "neither Raman nor infrared", "gruneisen_parameter": null, "slope_cm-1_per_GPa": null, "kinetic_energy_and_motion": "F 86%; stretches Ni–F"}, {"frequency_cm-1": 416, "symmetry": "T1u", "allowed_in": "infrared", "gruneisen_parameter": null, "slope_cm-1_per_GPa": null, "kinetic_energy_and_motion": "S 82%"}, {"frequency_cm-1": 454, "symmetry": "T2g", "allowed_in": "Raman", "gruneisen_parameter": null, "slope_cm-1_per_GPa": null, "kinetic_energy_and_motion": "F 100%; stretches Ni–F"}], "bulk_modulus_GPa": 104}, "ground_state": {"method": "r²SCAN+U", "program": "dft", "energy_above_hull_meV_per_atom": 0, "magnetic_order": "antiferromagnetic"}, "notes_on_the_results": {"notes": ["An imaginary frequency means that in r²SCAN+U the crystal would distort along that vibration. Moving the atoms along the vibration at 24i cm⁻¹ would lower the space group to I-42d, R32 or Ima2, or further, depending on how its components are combined.", "No shift counts as a value, since the structure is unstable as calculated.", "Its harmonic spectrum, by frozen waves, has a mode of 23i cm⁻¹ at Γ, so the crystal may distort at 0 K, and all of this is for the undistorted structure."]}, "run_times": {"this_property": ["r²SCAN+U relaxation in a fixed cell, 5 runs (22 atoms, 5×5×5 k-mesh, spin-polarised): from 28 s (1 step) to 39 s (3 steps) on 16 vCPUs (AMD EPYC), summing to 2.8 min.", "r²SCAN+U finite-difference Γ-point phonons with their ground state, 3 runs (22 atoms, 75 k-points, spin-polarised): 8.6 to 11 min each on 16 vCPUs (Intel Xeon), summing to 31 min.", "Together these used 8.9 vCPU-hours."]}}